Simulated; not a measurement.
{"material": "amorphous Be₀.₅Hf₀.₅O₀.₉₁N₀.₃₉ on Si", "family": "amorphous insulators on silicon, germanium and other cubic channels", "design": {"channel": "Si", "host": "Hf", "guest": "Be", "share": 0.5, "nitrogen": 0.3}, "what": "one periodic stack of amorphous Be₀.₅Hf₀.₅O₀.₉₁N₀.₃₉ and Si(001), with two interfaces", "formula": "Be30Hf30N28O64Si88", "method": "A stack is periodic, with two abrupt interfaces on Si(001), and has no native oxide, interlayer, hydrogen or fixed charge. The insulator has just enough extra anions to take the electrons of the faces' cut bonds. The insulator was melted and quenched between the faces by the learned potential PET-MAD, with every mass set to 25 u, under restraints that keep the channel whole, its back bonds free of anions, the anions apart and the film unpolarised. Then r²SCAN relaxed it for up to about eight steps at one k-point, with the channel's inner planes held, and lined up the two sides by the potentials at their atoms. The insulator's edges are medians over 6 cells of the glass alone, which PET-MAD quenched and r²SCAN relaxed. They are from PBE0 with 1/ε∞ of exact exchange, in one snapshot of PET-MAD's zero-point and 300 K vibrations. The channel's edges are HSE06's at r²SCAN's lattice, with the valence edge raised as spin–orbit coupling raises r²SCAN's. The code is our DFT code, but for the channel's lattice and spin–orbit shift and the glass's ε∞, which are VASP's.", "check_against_measurements": {"summary": "This method failed its check, against internal photoemission from one group on 12 channels and photoemission from seven groups on silicon. Between channels, a change in the insulator's conduction edge over the channel's valence edge was 0.68 eV off (root mean square), where 0.5 was allowed and predicting no change gives 0.70. A change of insulator was 0.69 eV off for electrons, against 0.64, and 0.87 for holes, against 0.92. Without silica, both were about twice as far off as predicting no change. Against internal photoemission, the conduction edges of insulators other than silica lay 0.5 eV too low on silicon, on average, and 0.5 eV too high on germanium. Barriers for holes were 0.7 eV too high on average, and Al₂O₃'s and HfO₂'s on silicon 0.9 to 2.3 eV too high. Nine of the alloy channels weren't compared, SiGe among them. The channel's gap, which the barrier for electrons subtracts, is unchecked, as are the density, the permittivity and the bonds.", "properties": {}}, "caveats": ["The potential feels no long-range field, and it sets where the ions near the interface end up, and so the interface's dipole. Melting eight pairs again in r²SCAN moved their mean barriers by up to 0.7 eV, and the standard errors leave that out.", "A stack has a gap if r²SCAN gives it over 0.3 eV at its one k-point. The others are averaged in, and the mean is unsound if they are the majority.", "By our own rule, a cell is partly crystallised if its cations' strongest Bragg peak is over half a perfect crystal's. Glassy ones have 0.15 to 0.4 of it, and some lie between.", "The hybrid's gaps of these glasses can miss those of real films by about 2 eV either way. Silica's is 9.9 eV against a measured 8.9 (Afanas'ev and Stesmans, 2000)."], "against_photoemission": "This very pair wasn't compared. In the check's Al₂Hf₂O₇ on Si, the insulator's conduction edge over the channel's valence edge is 0.76 eV below one group's measured value, and the barrier for holes is 1.77 eV above one group's measured value. In the check's HfO₂ on Si, the insulator's conduction edge over the channel's valence edge is 0.65 eV below the median of 3 series of measurements (whose values span 0.1 eV), and the barrier for holes is 1.12 eV above the median of 6 series of measurements (whose values span 0.6 eV). In the check's Hf₀.₇Si₀.₃O₂ on Si, the insulator's conduction edge over the channel's valence edge is 0.37 eV below the median of 2 series of measurements (whose values span 0.5 eV), and the barrier for holes is 1.20 eV above the median of 2 series of measurements (whose values span 0.6 eV). In the check's Hf₀.₉Si₀.₁O₂ on Si, the insulator's conduction edge over the channel's valence edge is 0.25 eV below one group's measured value, and the barrier for holes is 0.63 eV above one group's measured value. Nitrogen moves the valence edge, and this design may miss by another amount.", "this_stack": {"electron_barrier_ev": 1.239, "hole_barrier_ev": 2.433, "r2scan_gap_at_one_k_point_ev": 1.014}, "mean_of_all_stacks": {"electron_barrier_ev": 1.34, "hole_barrier_ev": 2.327, "percent_with_a_gap": 80.0}, "partly_crystallised": false, "strongest_bragg_peak_of_the_cations": 0.132, "mean_atom_of_the_channel_faces": {"bonds_to_insulator_anions": 2.0, "bonds_to_insulator_cations": 0.062, "bonds_along_the_face": 0.0, "share_with_under_four_bonds": 0.0}, "largest_force_left_ev_angstrom": 0.073, "quench_ps": 14.4, "structure_from_learned_potential": {"lattice_angstrom": [[10.88, 0.0, 0.0], [0.0, 10.88, 0.0], [0.0, 0.0, 30.17]], "sites_fractional": [["Si", 0.9603, 0.983, 0.4526], ["Si", 0.2665, 0.2744, 0.4475], ["Si", 0.0295, 0.5317, 0.4557], ["Si", 0.2341, 0.7425, 0.4553], ["Si", 0.533, 0.0026, 0.4521], ["Si", 0.7322, 0.2232, 0.4572], ["Si", 0.4759, 0.4828, 0.4518], ["Si", 0.7695, 0.7756, 0.4482], ["Si", 0.1232, 0.3831, 0.4046], ["Si", 0.3782, 0.1177, 0.4105], ["Si", 0.1159, 0.8754, 0.4097], ["Si", 0.3723, 0.6307, 0.4079], ["Si", 0.6278, 0.3733, 0.4114], ["Si", 0.8711, 0.1294, 0.4049], ["Si", 0.63, 0.8736, 0.4011], ["Si", 0.8852, 0.6313, 0.4079], ["Si", 0.9998, 0.253, 0.3607], ["Si", 0.2482, 0.998, 0.3641], ["Si", 0.003, 0.752, 0.3604], ["Si", 0.252, 0.5056, 0.3604], ["Si", 0.5022, 0.2481, 0.3635], ["Si", 0.7516, 0.0036, 0.3587], ["Si", 0.4976, 0.7488, 0.3605], ["Si", 0.754, 0.4997, 0.3647], ["Si", 0.125, 0.125, 0.3155], ["Si", 0.375, 0.375, 0.3155], ["Si", 0.125, 0.625, 0.3155], ["Si", 0.375, 0.875, 0.3155], ["Si", 0.625, 0.125, 0.3155], ["Si", 0.875, 0.375, 0.3155], ["Si", 0.625, 0.625, 0.3155], ["Si", 0.875, 0.875, 0.3155], ["Si", 0.0, 0.0, 0.2705], ["Si", 0.25, 0.25, 0.2705], ["Si", 0.0, 0.5, 0.2705], ["Si", 0.25, 0.75, 0.2705], ["Si", 0.5, 0.0, 0.2705], ["Si", 0.75, 0.25, 0.2705], ["Si", 0.5, 0.5, 0.2705], ["Si", 0.75, 0.75, 0.2705], ["Si", 0.125, 0.375, 0.2254], ["Si", 0.375, 0.125, 0.2254], ["Si", 0.125, 0.875, 0.2254], ["Si", 0.375, 0.625, 0.2254], ["Si", 0.625, 0.375, 0.2254], ["Si", 0.875, 0.125, 0.2254], ["Si", 0.625, 0.875, 0.2254], ["Si", 0.875, 0.625, 0.2254], ["Si", 0.0, 0.25, 0.1803], ["Si", 0.25, 0.0, 0.1803], ["Si", 0.0, 0.75, 0.1803], ["Si", 0.25, 0.5, 0.1803], ["Si", 0.5, 0.25, 0.1803], ["Si", 0.75, 0.0, 0.1803], ["Si", 0.5, 0.75, 0.1803], ["Si", 0.75, 0.5, 0.1803], ["Si", 0.125, 0.125, 0.1352], ["Si", 0.375, 0.375, 0.1352], ["Si", 0.125, 0.625, 0.1352], ["Si", 0.375, 0.875, 0.1352], ["Si", 0.625, 0.125, 0.1352], ["Si", 0.875, 0.375, 0.1352], ["Si", 0.625, 0.625, 0.1352], ["Si", 0.875, 0.875, 0.1352], ["Si", 0.9987, 0.0019, 0.0871], ["Si", 0.2543, 0.2454, 0.0891], ["Si", 0.0085, 0.4931, 0.0909], ["Si", 0.2501, 0.75, 0.0909], ["Si", 0.5066, 0.9955, 0.0929], ["Si", 0.7517, 0.251, 0.0869], ["Si", 0.5081, 0.4932, 0.0893], ["Si", 0.7545, 0.7463, 0.0895], ["Si", 0.1421, 0.3805, 0.0426], ["Si", 0.3843, 0.1147, 0.0481], ["Si", 0.1214, 0.8687, 0.044], ["Si", 0.3924, 0.6329, 0.0493], ["Si", 0.6255, 0.3708, 0.0382], ["Si", 0.8821, 0.1336, 0.0382], ["Si", 0.6348, 0.8818, 0.0463], ["Si", 0.8811, 0.613, 0.047], ["Si", 0.0045, 0.2813, 0.9947], ["Si", 0.2845, 0.9621, 0.006], ["Si", 0.0143, 0.7191, 0.0002], ["Si", 0.2501, 0.54, 0.0029], ["Si", 0.4976, 0.2303, 0.9955], ["Si", 0.7169, 0.0347, 0.9991], ["Si", 0.5049, 0.7656, 0.0015], ["Si", 0.7848, 0.4765, 0.9971], ["O", 0.3645, 0.0726, 0.6265], ["Be", 0.9164, 0.0837, 0.7674], ["Be", 0.6307, 0.4031, 0.6708], ["N", 0.0173, 0.2701, 0.8433], ["Hf", 0.005, 0.3152, 0.622], ["Be", 0.1513, 0.3552, 0.8467], ["Be", 0.0223, 0.5258, 0.8288], ["N", 0.199, 0.2816, 0.7759], ["N", 0.9355, 0.5041, 0.7786], ["O", 0.9378, 0.4954, 0.6109], ["Be", 0.9007, 0.2391, 0.7056], ["N", 0.0338, 0.37, 0.6883], ["O", 0.052, 0.8121, 0.7329], ["N", 0.1941, 0.2516, 0.4957], ["Hf", 0.9101, 0.3061, 0.8988], ["Be", 0.0199, 0.1091, 0.8581], ["O", 0.3966, 0.5662, 0.6129], ["N", 0.8027, 0.2424, 0.5075], ["N", 0.5579, 0.4943, 0.8926], ["O", 0.1314, 0.6264, 0.9924], ["Be", 0.4838, 0.6867, 0.5948], ["O", 0.6119, 0.1316, 0.9806], ["Be", 0.5805, 0.5047, 0.5405], ["O", 0.2022, 0.5529, 0.7526], ["Hf", 0.3518, 0.7452, 0.9273], ["Be", 0.4269, 0.8489, 0.5212], ["Hf", 0.7648, 0.7691, 0.9314], ["Be", 0.6197, 0.3924, 0.8554], ["O", 0.6949, 0.6891, 0.4822], ["N", 0.4534, 0.8458, 0.8757], ["N", 0.1185, 0.9213, 0.638], ["O", 0.347, 0.6186, 0.8679], ["N", 0.8055, 0.9885, 0.751], ["O", 0.5822, 0.7504, 0.6327], ["Hf", 0.6572, 0.0967, 0.7376], ["O", 0.5308, 0.9532, 0.7594], ["Hf", 0.2266, 0.2314, 0.5593], ["O", 0.0106, 0.0689, 0.4937], ["O", 0.8247, 0.2782, 0.5973], ["O", 0.91, 0.9864, 0.5672], ["O", 0.6977, 0.5305, 0.6624], ["O", 0.5465, 0.3761, 0.7133], ["Be", 0.2348, 0.4288, 0.7809], ["O", 0.9421, 0.1525, 0.6609], ["Be", 0.0618, 0.2444, 0.792], ["N", 0.1713, 0.4204, 0.5843], ["Hf", 0.2517, 0.1804, 0.9232], ["N", 0.2009, 0.8313, 0.9116], ["Be", 0.8357, 0.5843, 0.6454], ["O", 0.7071, 0.8292, 0.5561], ["O", 0.1118, 0.0454, 0.7159], ["Be", 0.3165, 0.4508, 0.5986], ["O", 0.3847, 0.4211, 0.7893], ["N", 0.84, 0.8991, 0.4753], ["Hf", 0.842, 0.337, 0.8018], ["O", 0.4695, 0.173, 0.7555], ["O", 0.0731, 0.2635, 0.9454], ["Hf", 0.3905, 0.4267, 0.9086], ["Hf", 0.4969, 0.9438, 0.6264], ["Be", 0.6605, 0.7172, 0.528], ["O", 0.5014, 0.5268, 0.5011], ["O", 0.7163, 0.1961, 0.7928], ["N", 0.9429, 0.737, 0.9504], ["O", 0.9925, 0.6601, 0.847], ["N", 0.4682, 0.6724, 0.7901], ["Be", 0.5336, 0.326, 0.5944], ["Hf", 0.2288, 0.8525, 0.5613], ["O", 0.3995, 0.0849, 0.8815], ["O", 0.135, 0.6325, 0.4732], ["Be", 0.6167, 0.6529, 0.6736], ["O", 0.1498, 0.0733, 0.8796], ["O", 0.229, 0.6506, 0.6687], ["Be", 0.2041, 0.0459, 0.6179], ["O", 0.615, 0.0388, 0.6739], ["Hf", 0.9957, 0.2733, 0.497], ["Hf", 0.1336, 0.9433, 0.7758], ["Be", 0.5181, 0.9881, 0.8729], ["O", 0.7452, 0.5554, 0.9532], ["Be", 0.6507, 0.1854, 0.8412], ["Be", 0.4189, 0.0389, 0.7675], ["Hf", 0.2819, 0.9454, 0.8624], ["O", 0.3935, 0.8672, 0.6785], ["O", 0.1767, 0.8127, 0.8244], ["N", 0.6738, 0.4816, 0.806], ["Be", 0.6912, 0.7296, 0.5974], ["N", 0.9849, 0.4638, 0.5049], ["N", 0.9835, 0.0171, 0.8114], ["Hf", 0.0326, 0.5342, 0.7217], ["Hf", 0.8026, 0.9418, 0.8218], ["Be", 0.0371, 0.0596, 0.5462], ["Hf", 0.5274, 0.6698, 0.8554], ["Hf", 0.7328, 0.1594, 0.6373], ["Hf", 0.272, 0.6614, 0.8028], ["O", 0.9116, 0.6419, 0.6903], ["Be", 0.6122, 0.5686, 0.9352], ["O", 0.6452, 0.0326, 0.8519], ["O", 0.6479, 0.053, 0.5878], ["N", 0.3806, 0.8524, 0.9841], ["O", 0.6676, 0.7497, 0.7138], ["O", 0.7443, 0.2918, 0.8671], ["Hf", 0.7418, 0.9902, 0.5305], ["N", 0.2972, 0.0359, 0.798], ["N", 0.4127, 0.8311, 0.5773], ["Hf", 0.8458, 0.8117, 0.7212], ["N", 0.4046, 0.2837, 0.9538], ["O", 0.3315, 0.2613, 0.6899], ["O", 0.2325, 0.0543, 0.9684], ["O", 0.3851, 0.3124, 0.5963], ["N", 0.9524, 0.225, 0.7564], ["Hf", 0.5283, 0.501, 0.762], ["O", 0.6027, 0.2921, 0.6372], ["O", 0.5304, 0.2746, 0.8433], ["N", 0.5619, 0.7055, 0.9517], ["Be", 0.7478, 0.3083, 0.5527], ["O", 0.7547, 0.2294, 0.7013], ["O", 0.3775, 0.3708, 0.4566], ["Hf", 0.3627, 0.2259, 0.8189], ["N", 0.1866, 0.0362, 0.562], ["O", 0.0767, 0.7337, 0.572], ["O", 0.8972, 0.4645, 0.8609], ["N", 0.2929, 0.814, 0.5], ["Hf", 0.0501, 0.5464, 0.5624], ["O", 0.6417, 0.1014, 0.4716], ["O", 0.1606, 0.4901, 0.8284], ["O", 0.8112, 0.7746, 0.7907], ["O", 0.4754, 0.6165, 0.6986], ["Hf", 0.2063, 0.8167, 0.6871], ["O", 0.2908, 0.8006, 0.7507], ["Hf", 0.0294, 0.786, 0.8915], ["Be", 0.3333, 0.212, 0.6406], ["O", 0.9062, 0.1193, 0.8984], ["Be", 0.0137, 0.0161, 0.6717], ["O", 0.6191, 0.375, 0.5573], ["N", 0.2745, 0.3139, 0.8719], ["O", 0.1752, 0.1953, 0.6331], ["O", 0.8946, 0.9165, 0.6675], ["Hf", 0.9513, 0.8461, 0.6081], ["Be", 0.3647, 0.6049, 0.6619], ["Be", 0.4471, 0.2733, 0.7184], ["N", 0.8651, 0.8802, 0.8838], ["O", 0.7628, 0.9582, 0.9539], ["O", 0.7112, 0.6936, 0.8718], ["O", 0.8864, 0.3715, 0.9733], ["Be", 0.8468, 0.0018, 0.9135], ["O", 0.0311, 0.2179, 0.5596], ["O", 0.8264, 0.7076, 0.6147], ["Hf", 0.1532, 0.2322, 0.7115], ["Hf", 0.4832, 0.7898, 0.7333], ["Hf", 0.8153, 0.609, 0.8215], ["O", 0.5285, 0.9286, 0.5001], ["O", 0.3146, 0.5494, 0.9521], ["O", 0.606, 0.632, 0.5647]]}, "structure_after_r2scan": {"lattice_angstrom": [[10.88, 0.0, 0.0], [0.0, 10.88, 0.0], [0.0, 0.0, 30.17]], "sites_fractional": [["Si", 0.9546, 0.9849, 0.4518], ["Si", 0.2622, 0.2747, 0.4477], ["Si", 0.0237, 0.5295, 0.455], ["Si", 0.2259, 0.7412, 0.4536], ["Si", 0.5271, 0.0016, 0.4506], ["Si", 0.7268, 0.2223, 0.4572], ["Si", 0.4705, 0.4826, 0.4502], ["Si", 0.7666, 0.7763, 0.4481], ["Si", 0.12, 0.3819, 0.4044], ["Si", 0.3731, 0.1181, 0.4106], ["Si", 0.11, 0.876, 0.4094], ["Si", 0.3684, 0.6315, 0.4074], ["Si", 0.6238, 0.3733, 0.4112], ["Si", 0.8672, 0.1308, 0.4046], ["Si", 0.6263, 0.872, 0.4009], ["Si", 0.8823, 0.6319, 0.4078], ["Si", 0.9982, 0.2518, 0.3603], ["Si", 0.246, 0.9969, 0.3636], ["Si", 0.0009, 0.7508, 0.3599], ["Si", 0.2504, 0.5048, 0.3601], ["Si", 0.5001, 0.2465, 0.3633], ["Si", 0.7491, 0.0016, 0.3585], ["Si", 0.4956, 0.7472, 0.3599], ["Si", 0.752, 0.499, 0.3642], ["Si", 0.125, 0.125, 0.3155], ["Si", 0.375, 0.375, 0.3155], ["Si", 0.125, 0.625, 0.3155], ["Si", 0.375, 0.875, 0.3155], ["Si", 0.625, 0.125, 0.3155], ["Si", 0.875, 0.375, 0.3155], ["Si", 0.625, 0.625, 0.3155], ["Si", 0.875, 0.875, 0.3155], ["Si", 0.0, 0.0, 0.2705], ["Si", 0.25, 0.25, 0.2705], ["Si", 0.0, 0.5, 0.2705], ["Si", 0.25, 0.75, 0.2705], ["Si", 0.5, 0.0, 0.2705], ["Si", 0.75, 0.25, 0.2705], ["Si", 0.5, 0.5, 0.2705], ["Si", 0.75, 0.75, 0.2705], ["Si", 0.125, 0.375, 0.2254], ["Si", 0.375, 0.125, 0.2254], ["Si", 0.125, 0.875, 0.2254], ["Si", 0.375, 0.625, 0.2254], ["Si", 0.625, 0.375, 0.2254], ["Si", 0.875, 0.125, 0.2254], ["Si", 0.625, 0.875, 0.2254], ["Si", 0.875, 0.625, 0.2254], ["Si", 0.0, 0.25, 0.1803], ["Si", 0.25, 0.0, 0.1803], ["Si", 0.0, 0.75, 0.1803], ["Si", 0.25, 0.5, 0.1803], ["Si", 0.5, 0.25, 0.1803], ["Si", 0.75, 0.0, 0.1803], ["Si", 0.5, 0.75, 0.1803], ["Si", 0.75, 0.5, 0.1803], ["Si", 0.125, 0.125, 0.1352], ["Si", 0.375, 0.375, 0.1352], ["Si", 0.125, 0.625, 0.1352], ["Si", 0.375, 0.875, 0.1352], ["Si", 0.625, 0.125, 0.1352], ["Si", 0.875, 0.375, 0.1352], ["Si", 0.625, 0.625, 0.1352], ["Si", 0.875, 0.875, 0.1352], ["Si", 0.9977, 0.0016, 0.0871], ["Si", 0.2527, 0.2459, 0.089], ["Si", 0.0068, 0.4946, 0.0911], ["Si", 0.2486, 0.7511, 0.0906], ["Si", 0.504, 0.9972, 0.0926], ["Si", 0.7485, 0.2526, 0.0866], ["Si", 0.5056, 0.4943, 0.0893], ["Si", 0.7539, 0.7471, 0.0896], ["Si", 0.1377, 0.3803, 0.0425], ["Si", 0.3794, 0.1141, 0.0474], ["Si", 0.1192, 0.8692, 0.0431], ["Si", 0.3889, 0.632, 0.0488], ["Si", 0.6185, 0.3708, 0.0374], ["Si", 0.876, 0.1312, 0.0384], ["Si", 0.6315, 0.8802, 0.0464], ["Si", 0.8791, 0.6137, 0.0468], ["Si", 0.9921, 0.283, 0.9968], ["Si", 0.282, 0.961, 0.0048], ["Si", 0.0125, 0.7178, 0.9996], ["Si", 0.2457, 0.5387, 0.0024], ["Si", 0.4915, 0.2266, 0.9945], ["Si", 0.7109, 0.0327, 0.9988], ["Si", 0.5023, 0.7645, 0.001], ["Si", 0.7777, 0.4796, 0.9974], ["O", 0.3488, 0.0667, 0.6267], ["Be", 0.9041, 0.0772, 0.7684], ["Be", 0.6008, 0.4117, 0.6685], ["N", 0.0027, 0.2657, 0.8433], ["Hf", 0.9971, 0.3169, 0.6234], ["Be", 0.143, 0.3458, 0.8426], ["Be", 0.0124, 0.5209, 0.8287], ["N", 0.1827, 0.2775, 0.7789], ["N", 0.9277, 0.4995, 0.7781], ["O", 0.9186, 0.4903, 0.6099], ["Be", 0.8794, 0.2082, 0.7066], ["N", 0.0421, 0.3827, 0.687], ["O", 0.0377, 0.7979, 0.7327], ["N", 0.1866, 0.2504, 0.4955], ["Hf", 0.8961, 0.304, 0.8987], ["Be", 0.0083, 0.1062, 0.8586], ["O", 0.3803, 0.5732, 0.6113], ["N", 0.7957, 0.2339, 0.5084], ["N", 0.5544, 0.4934, 0.8927], ["O", 0.1308, 0.6279, 0.9889], ["Be", 0.4704, 0.6889, 0.593], ["O", 0.6068, 0.1297, 0.9796], ["Be", 0.5818, 0.5132, 0.5371], ["O", 0.1968, 0.5498, 0.7534], ["Hf", 0.3438, 0.7405, 0.9283], ["Be", 0.4141, 0.8501, 0.5198], ["Hf", 0.7581, 0.7661, 0.9317], ["Be", 0.612, 0.3921, 0.8551], ["O", 0.6988, 0.6892, 0.4837], ["N", 0.4445, 0.8417, 0.8747], ["N", 0.1053, 0.9187, 0.6362], ["O", 0.3404, 0.6112, 0.8683], ["N", 0.7924, 0.9852, 0.7515], ["O", 0.5678, 0.7532, 0.6317], ["Hf", 0.6416, 0.0901, 0.7378], ["O", 0.5148, 0.9479, 0.7584], ["Hf", 0.2219, 0.236, 0.5594], ["O", 0.0056, 0.0696, 0.4931], ["O", 0.8116, 0.2671, 0.5995], ["O", 0.9007, 0.9916, 0.5664], ["O", 0.6771, 0.5321, 0.6613], ["O", 0.5292, 0.3716, 0.7123], ["Be", 0.2247, 0.4242, 0.7807], ["O", 0.9604, 0.155, 0.6679], ["Be", 0.047, 0.234, 0.7934], ["N", 0.1545, 0.4222, 0.5847], ["Hf", 0.2258, 0.1864, 0.9252], ["N", 0.1957, 0.8278, 0.9117], ["Be", 0.8187, 0.5828, 0.6453], ["O", 0.7037, 0.8347, 0.5567], ["O", 0.1075, 0.029, 0.7164], ["Be", 0.3043, 0.4584, 0.5926], ["O", 0.3752, 0.4121, 0.7878], ["N", 0.833, 0.9029, 0.4747], ["Hf", 0.8323, 0.3362, 0.8013], ["O", 0.456, 0.1677, 0.7571], ["O", 0.0594, 0.2621, 0.9471], ["Hf", 0.387, 0.4191, 0.9074], ["Hf", 0.4825, 0.9376, 0.6255], ["Be", 0.6561, 0.7254, 0.5277], ["O", 0.4996, 0.5329, 0.4985], ["O", 0.7004, 0.2022, 0.7894], ["N", 0.9381, 0.7382, 0.9503], ["O", 0.9821, 0.655, 0.8473], ["N", 0.4555, 0.6663, 0.7898], ["Be", 0.5198, 0.3424, 0.5863], ["Hf", 0.2142, 0.8528, 0.5594], ["O", 0.3992, 0.0813, 0.8734], ["O", 0.1304, 0.6293, 0.4716], ["Be", 0.5985, 0.6545, 0.6729], ["O", 0.1411, 0.0734, 0.8798], ["O", 0.2092, 0.6489, 0.6692], ["Be", 0.1878, 0.0422, 0.6155], ["O", 0.5914, 0.0384, 0.6732], ["Hf", 0.9906, 0.2715, 0.4962], ["Hf", 0.1216, 0.9338, 0.7764], ["Be", 0.5112, 0.9841, 0.8689], ["O", 0.7416, 0.558, 0.9527], ["Be", 0.6407, 0.1859, 0.8391], ["Be", 0.403, 0.0338, 0.7669], ["Hf", 0.2748, 0.9435, 0.8627], ["O", 0.3768, 0.8618, 0.6777], ["O", 0.1641, 0.807, 0.8266], ["N", 0.6641, 0.4791, 0.8057], ["Be", 0.6794, 0.7321, 0.597], ["N", 0.9747, 0.4634, 0.5039], ["N", 0.972, 0.0137, 0.8118], ["Hf", 0.0276, 0.5413, 0.7211], ["Hf", 0.7934, 0.9315, 0.8218], ["Be", 0.028, 0.0642, 0.5459], ["Hf", 0.5182, 0.6674, 0.8552], ["Hf", 0.6884, 0.1685, 0.6341], ["Hf", 0.26, 0.6549, 0.8045], ["O", 0.8927, 0.6365, 0.69], ["Be", 0.6066, 0.5684, 0.9352], ["O", 0.6389, 0.0298, 0.8482], ["O", 0.625, 0.0531, 0.5854], ["N", 0.3774, 0.8501, 0.9838], ["O", 0.651, 0.7481, 0.7129], ["O", 0.7345, 0.2872, 0.8655], ["Hf", 0.7358, 0.9965, 0.5288], ["N", 0.2807, 0.0271, 0.7969], ["N", 0.399, 0.8309, 0.5754], ["Hf", 0.8315, 0.8057, 0.7196], ["N", 0.3953, 0.2773, 0.9528], ["O", 0.3132, 0.2486, 0.6938], ["O", 0.2323, 0.0483, 0.965], ["O", 0.3786, 0.3355, 0.5793], ["N", 0.9412, 0.2184, 0.7554], ["Hf", 0.5171, 0.4962, 0.7622], ["O", 0.5705, 0.3052, 0.6331], ["O", 0.5205, 0.2766, 0.8437], ["N", 0.5592, 0.7058, 0.9512], ["Be", 0.7466, 0.3087, 0.5527], ["O", 0.7406, 0.2138, 0.6974], ["O", 0.3726, 0.3712, 0.4576], ["Hf", 0.3535, 0.2183, 0.8206], ["N", 0.1764, 0.0365, 0.5608], ["O", 0.0592, 0.7346, 0.5704], ["O", 0.8858, 0.4606, 0.8607], ["N", 0.2805, 0.8156, 0.4985], ["Hf", 0.0316, 0.5463, 0.5624], ["O", 0.634, 0.1011, 0.4706], ["O", 0.1511, 0.4864, 0.8284], ["O", 0.8046, 0.7677, 0.7886], ["O", 0.4588, 0.6152, 0.6968], ["Hf", 0.1912, 0.8171, 0.6869], ["O", 0.2753, 0.7961, 0.7512], ["Hf", 0.0237, 0.7836, 0.8908], ["Be", 0.3031, 0.1835, 0.6496], ["O", 0.8965, 0.1179, 0.8989], ["Be", 0.0095, 0.0101, 0.6725], ["O", 0.624, 0.3854, 0.5549], ["N", 0.2638, 0.3095, 0.8719], ["O", 0.1668, 0.1931, 0.632], ["O", 0.885, 0.9158, 0.6675], ["Hf", 0.9351, 0.8483, 0.6067], ["Be", 0.3461, 0.6057, 0.6605], ["Be", 0.4292, 0.27, 0.7212], ["N", 0.8602, 0.8782, 0.8836], ["O", 0.7554, 0.955, 0.9535], ["O", 0.7019, 0.6992, 0.8699], ["O", 0.8765, 0.3722, 0.9741], ["Be", 0.8397, 0.999, 0.9135], ["O", 0.0222, 0.2209, 0.5593], ["O", 0.8124, 0.7073, 0.6152], ["Hf", 0.1272, 0.2294, 0.7133], ["Hf", 0.4648, 0.7848, 0.7333], ["Hf", 0.8068, 0.6056, 0.8215], ["O", 0.5195, 0.9252, 0.4981], ["O", 0.3131, 0.5401, 0.9522], ["O", 0.5964, 0.639, 0.5633]]}, "definitions": "The barrier for holes is the channel's valence edge less the insulator's, and that for electrons is the insulator's conduction edge less the channel's. By our own rule, the glass's valence edge passes over one filled level for every 20 anions, which in oxides usually puts it 0.2 to 0.7 eV under the highest, and with nitrogen can put it further. Its conduction edge passes over up to as many empty levels that are spread over fewer than ten atoms.", "run_times": ["r²SCAN and HSE06 on the channel's crystal in our DFT code (8 atoms): 26 s on 16 vCPUs (Intel Xeon).", "melt, quench and vibrations of the glass with PET-MAD, 6 runs (120 atoms): 2,384 to 2,789 s each on 4 vCPUs (AMD EPYC).", "r²SCAN relaxation of the glass in our DFT code, 6 runs (120 atoms): 161 to 2,088 s each on 16 vCPUs (AMD EPYC, Intel Xeon).", "levels of the glass in our DFT code, once with HSE06 and twice with dielectric-dependent PBE0, 6 runs (120 atoms): 482 to 999 s each on 16 vCPUs (AMD EPYC, Intel Xeon).", "melt and quench of the insulator on the channel with PET-MAD, 10 runs (240 atoms): 552 to 3,649 s each on 16 vCPUs (AMD EPYC, Intel Xeon).", "r²SCAN relaxation of the stack in our DFT code, 10 runs (240 atoms): 148 to 358 s each on 16 vCPUs (AMD EPYC, Intel Xeon)."]}